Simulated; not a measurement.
{"formula": "Ga", "space_group": "Cmce", "property": "Bader charges", "method": {"name": "r²SCAN, with Bader's analysis of the density", "program": "our DFT code", "known_error": "In our tests on over 100 crystals, our DFT code's and VASP's mean charges of an element differed by 0.01 e in the median, and by about 0.3 e at most, in perchlorates, where our DFT code's match a calculation with all the electrons."}, "notes": ["A Bader charge is not an oxidation state: in a salt it's usually smaller, and in an alloy it also counts how the atoms share the space.", "Our own script averages the atoms' charges, and gives any maximum of the density on a bond between two like atoms of a non-metal or metalloid to those atoms.", "Electrons between the atoms, as in an electride, count as an atom's unless the density has a maximum there."], "structure": {"cell": {"a": 4.463, "b": 7.597, "c": 4.529}, "sites": [["Ga", "8f", 0, 0.1558, 0.0848]], "relaxed_in": "r²SCAN", "starting_structure": "a measured one from the Crystallography Open Database"}, "values": {"mean_charges_e": {"Ga": 0.0}, "mean_basin_volumes_Å3": {"Ga": 19.2}}, "ground_state": {"method": "r²SCAN", "program": "our DFT code", "energy_above_hull_meV_per_atom": 0, "magnetic_order": "none"}, "run_times": {"this_property": ["Our DFT code, r²SCAN single point with Bader charges (4 atoms, 2,700 k-points): 26 s on 4 vCPUs (Intel Xeon)."]}}